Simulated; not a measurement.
{"formula": "Sr3PuO6", "space_group": "R-3", "property": "magnetic ground state among collinear orders", "method": {"name": "r²SCAN+U (U = 1 eV on Pu)", "program": "dft", "known_error": "Our tests don't give its error for the magnetic order of a compound of Np or Pu, and it can choose the wrong order, or give one to a crystal that really has none."}, "notes": ["The moments are spins alone, and a site's is that within a sphere whose radius is about 0.4 of its atom's shortest bond.", "A label such as Pu1 counts that element's sites, in the structure's order.", "The values with spin–orbit coupling rest on a further run, with no atom moved and the spins started along c. All the others leave it out. A small change in an actinide's spin doesn't show that the coupling matters little.", "The moments on plutonium are the spins alone, without the orbital moment, which opposes the spin and is usually as large or larger. The real moments on plutonium, and their order, may be quite different, or they may vanish.", "With spin–orbit coupling a gap in r²SCAN+U is usually too narrow, so it needn't be nearer the real one than the gap without."], "caution": "Some of these results are doubtful; see the notes after them.", "values": {"magnetic_order": "ferromagnetic", "kind_of_order_is_decided_in_this_method": false, "net_moment_μB_per_formula_unit": 2.0, "magnetisation_T": 0.13, "site_moments_μB": {"Pu1": 2.15, "Pu2": 2.17, "O1": -0.08, "O2": -0.09}, "with_spin_orbit": {"sizes_of_spin_moments_μB": {"Pu": 1.99}, "net_spin_moment_μB_per_formula_unit": 1.91}, "without_it_on_the_same_k_points": {"sizes_of_spin_moments_μB": {"Pu": 2.16}, "net_spin_moment_μB_per_formula_unit": 2.0}, "list_of_orders": [{"order": "parallel spins", "energy_meV_per_magnetic_atom": 0}, {"order": "spins opposed in none of the Pu1–Pu2 pairs at 5.93 Å, 2/3 at 6.13 Å and 2/3 of the Pu1–Pu1 pairs at 7.02 Å", "energy_meV_per_magnetic_atom": 0.0}, {"order": "spins opposed in half of the Pu1–Pu2 pairs at 5.93 Å, half at 6.13 Å and 1/3 of the Pu1–Pu1 pairs at 7.02 Å", "energy_meV_per_magnetic_atom": 0.1}, {"order": "spins opposed in all of the Pu1–Pu2 pairs at 5.93 Å, 1/3 at 6.13 Å and 2/3 of the Pu1–Pu1 pairs at 7.02 Å", "energy_meV_per_magnetic_atom": 0.1}]}, "structure": {"cell": {"a": 10.053, "c": 11.86}, "sites": [["Sr", "18f", 0.0379, 0.2677, 0.2102], ["Pu", "3a", 0, 0, 0], ["Pu", "3b", 0, 0, 0.5], ["O", "18f", 0.0255, 0.1743, 0.8927], ["O", "18f", 0.0283, 0.1893, 0.4082]], "relaxed_in": "r²SCAN+U (U = 1 eV on Pu)", "starting_structure": "a calculated one from the Alexandria database"}, "ground_state": {"method": "r²SCAN+U", "program": "dft", "energy_above_hull_meV_per_atom": 0}, "notes_on_the_results": {"notes": ["By their coarse meshes of k-points, the list's energies can be several meV off.", "The lowest orders that were compared lie within 1 meV per magnetic atom of each other, so in this method the crystal would order only below about 10 K, if at all, unless other pairs of spins couple more strongly.", "The magnetic order is undecided, since the lowest states are too close to rank with confidence. One of them has opposed spins and no net moment, and the values are for another.", "No state is clearly lower than this one, of those found from eight collinear starts. The list's distances and energies, per Pu, are from rougher runs with fewer k-points, on the structure relaxed from parallel spins. With the full k-points, and relaxed only where that promised a gain, the best other state lies 0.1 meV per Pu lower. That is so slight that parallel spins are shown by convention. The gap depends on the order: in r²SCAN+U and on the same k-points, another state, with opposed spins and no net moment, has a gap that is 0.09 eV wider. The list leaves out further states, from +0.1 up.", "An order of the f orbitals shifts atoms by up to 0.01 Å, which is averaged out in the structure that is given.", "The electrons with a U may settle in several states, and this is the lowest that a search found in this cell. The orbitals with a U have less symmetry than the starting structure, and the atoms were free to follow. A run that starts from free atoms' orbitals, with high parallel spins, ends instead in a metal. That lies 19 meV per atom above the lowest state that a search of the orbitals finds, with both on a starting guess that a learned potential had relaxed and DFT hadn't."]}}